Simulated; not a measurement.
{"formula": "Sr3SeO6", "space_group": "P2_1/c", "property": "band gap under pressure", "method": {"name": "r²SCAN, from cells of slightly less and more volume with the shape and atoms relaxed, at 0 K", "program": "dft", "known_error": "In our tests of r²SCAN on nine mostly stiff crystals without moments, the gap's dE/d ln V was on average 1.0 eV from the measured one and its dE/dP 7 meV per GPa, though a soft crystal's error per GPa can be many times that."}, "notes": ["The remaining notes are on the crystal's structure and ground state.", "The crystal lies 26 meV per atom above another structure of this formula, one built by analogy with a form of Sr₃WO₆, in space group Cc.", "The gap in r²SCAN is typically 20 to 30% too narrow, by our tests."], "values": {"gap_slope_with_pressure_meV_per_GPa": 48.4, "gap_slope_with_log_volume_eV": -5.76, "least_direct_gap_slope_with_log_volume_eV": -5.53, "hydrostatic_bulk_modulus_GPa": 119}, "structure": {"cell": {"a": 5.78, "b": 5.84, "c": 9.974, "beta": 124.71}, "sites": [["Sr", "2a", 0, 0, 0], ["Sr", "4e", 0.26, 0.0369, 0.7506], ["Se", "2d", 0.5, 0, 0.5], ["O", "4e", 0.2116, 0.0236, 0.2869], ["O", "4e", 0.2881, 0.6816, 0.0368], ["O", "4e", 0.3694, 0.2494, 0.0452]], "relaxed_in": "r²SCAN", "starting_structure": "a calculated one from the Alexandria database"}, "ground_state": {"method": "r²SCAN", "program": "dft", "energy_above_hull_meV_per_atom": 26, "band_gap_eV": 3.49, "magnetic_order": "none"}, "notes_on_the_results": {"notes": ["With 2% less and more volume (steps of 0.02 in ln V), and the shape and atoms relaxed, the pressure changes by +2.49 and −2.27 GPa, which is a bulk modulus of 119 GPa. Each 1% of volume changes a by 0.27%, b by 0.40% and c by 0.31%, and the angles too.", "The r²SCAN gap changes by +117 meV when squeezed and by −114 meV when stretched, so dE/d ln V is −5.76 eV and dE/dP is 48.4 meV per GPa.", "The least direct gap changes by +112 meV when squeezed and by −109 meV when stretched, so its dE/d ln V is −5.53 eV and its dE/dP is 46.5 meV per GPa."]}, "run_times": {"this_property": ["r²SCAN relaxation in a fixed cell, 7 runs (20 atoms, 150 k-points): from 11 s (1 step) to 22 s (4 steps) on 16 vCPUs, summing to 2.1 min.", "r²SCAN single point with band energies, 3 runs (20 atoms, 36 k-points, bands at 59 k-points): 9 s each on 16 vCPUs (AMD EPYC), summing to 27 s.", "Together these used 41 vCPU-minutes."]}}